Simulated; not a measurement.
{"formula": "Mn2P2O7", "space_group": "C2/m", "property": "relaxed structure and ground state", "method": {"name": "r²SCAN+U (U = 1.7 eV on Mn)", "program": "dft", "in_general": "The crystal is relaxed with density functional theory in a plane-wave PAW code, using r²SCAN+U, with spin. That is r²SCAN, a meta-GGA functional, with Dudarev's U of 1.4 eV on Ti, 1 eV on V, 1 eV on Cr, 1.7 eV on Mn, 2.5 eV on Fe, 2.3 eV on Co, 2.4 eV on Ni, 2.7 eV on Mo and 3 eV on W. DFT starts from a learned potential's guess (PET-MAD or PET-OMat) where that lies near the starting structure, and from the starting structure too where the guess goes far. A few collinear magnetic orders are tried wherever a moment survives, and the relaxation keeps the starting symmetry unless such an order, or an order of the orbitals, lowers it. All this is at 0 K, for perfectly ordered crystals, without zero-point energy, spin–orbit coupling or long-range dispersion forces. Each U acts on the metal's d orbitals, made orthogonal to its neighbours' orbitals. Shinagawa et al. fitted the values to oxides' enthalpies and cathodes' voltages (2026, arXiv:2611.35542), and we refitted V's and Fe's to measured enthalpies, since theirs act on other orbitals and are too strong on these. With a U the d electrons can settle in several states, so the DFT code searches for the lowest within the cell. Where its orbitals have less symmetry than the crystal, the atoms are free to follow. Bonding puts some charge into orbitals that are formally empty, most often under 0.4 of an electron for each orbital and spin, but up to about 0.75 in those that point at the anions around trivalent or tetravalent Mn or Ni. So a d shell's printed occupations add up to more than its ion's count, by about 0.3 for a divalent ion in an oxide, 1 for a trivalent one, 2 for a tetravalent one, and 2 to 4.5 where it is formally empty.", "caveats": ["The reference energies of O₂, F₂, Cl₂ and each metal with a U, and most values of U, were fitted to measured formation enthalpies, which may have included this crystal's."]}, "values": {"volume_Å3_per_atom": 11.53, "density_g_per_cm3": 3.71, "formation_energy_eV_per_atom": -2.459, "band_gap_eV": 4.29, "least_direct_gap_eV": 4.32, "magnetic_order": "antiferromagnetic", "net_spin_moment_μB_per_formula_unit": 0.0, "largest_atomic_spin_moment_μB": 4.26}, "structure": {"cell": {"a": 6.646, "b": 8.598, "c": 4.55, "beta": 102.63}, "sites": [["Mn", "4g", 0, 0.3086, 0], ["P", "4i", 0.2167, 0, 0.4089], ["O", "2c", 0, 0, 0.5], ["O", "4i", 0.3733, 0, 0.7078], ["O", "8j", 0.226, 0.1472, 0.2257]], "relaxed_in": "r²SCAN+U (U = 1.7 eV on Mn)", "starting_structure": "a calculated one from the Materials Project", "before_relaxation": {"space_group": "C2/m", "cell": {"a": 6.617, "b": 8.546, "c": 4.537, "beta": 102.53}, "sites": [["Mn", "4g", 0, 0.3089, 0], ["P", "4i", 0.2167, 0, 0.4089], ["O", "2c", 0, 0, 0.5], ["O", "4i", 0.3733, 0, 0.7079], ["O", "8j", 0.2259, 0.1477, 0.2252]]}}, "notes_on_the_results": {"notes": ["Relaxed Mn₂P₂O₇: space group C2/m, 11 atoms in the primitive cell, 11.53 Å³ per atom, 3.71 g/cm³", "Neighbours: Mn has 6 O (2 at 2.14, 2 at 2.17 and 2 at 2.31 Å). P has 4 O (3 at 1.52 and 1 at 1.58 Å). O1 has 2 P at 1.58 Å (180° apart). O2 has 1 P at 1.52 Å and 2 Mn at 2.17 Å. O3 has 1 P at 1.52 Å and 2 Mn at 2.14 and 2.31 Å. The shortest Mn–Mn distance is 3.29 Å.", "Formation energy: −2.459 eV per atom, from Mn's fitted energy, black P (space group Cmce; measured enthalpies start from red P or else from white P, which lies higher) and O₂'s fitted energy.", "Magnetism: antiferromagnetic, with no net moment. Spins are opposed in all of the Mn–Mn pairs at 3.29 Å and in none at 3.47 Å. The spins form alternating (011) layers, 2.0 Å apart. The moments within atomic spheres, whose radii are about 0.4 of each atom's shortest bond and so grow with it, are Mn ±4.26, O3 ±0.03 μB.", "This is the lowest state found from 12 collinear starts. On the structure relaxed from parallel spins, rougher runs with fewer k-points give the states these energies in meV per Mn, by the share of Mn–Mn pairs that are opposed: this order (all at 3.29 Å, none at 3.47 Å and none at 4.55 Å), −2.5; none at 3.29 Å, none at 3.47 Å and all at 4.55 Å, −1.9; none at 3.29 Å, half at 3.47 Å and all at 4.55 Å, −1.0; all at 3.29 Å, none at 3.47 Å and all at 4.55 Å, −0.9; parallel, 0. With the full k-points, and relaxed only where that promised a gain, this state lies 2.5 meV per Mn below parallel spins. This order promised next to none, so its structure is the one to which the parallel start relaxed. The list leaves out further states, from −0.7 up.", "Occupations of the d shells' natural orbitals, out of 1 for each spin, with U = 1.7 eV on Mn: Mn, majority 1.00 × 3, 0.99 × 2 and minority 0.08, 0.06, 0.02 × 3.", "Band gap (r²SCAN+U): 4.29 eV, indirect. The least direct gap is 4.32 eV. That is in the zone of the magnetic cell, which is twice as large as the crystal's primitive cell and folds its bands."]}, "run_times": {"this_calculation": ["r²SCAN+U single point, 10 runs (spin-polarised): from 6 s (11 atoms, 64 k-points, light settings) to 16 s (11 atoms, 80 k-points) on 4 vCPUs (Intel Xeon), summing to 1.8 min.", "r²SCAN+U single point, 6 runs (spin-polarised): from 4 s (22 atoms, 32 k-points, light settings) to 12 s (11 atoms, 324 k-points) on 16 vCPUs, summing to 39 s.", "r²SCAN+U relaxation (11 atoms, 80 k-points, spin-polarised, 6 steps): 8 s on 16 vCPUs (Intel Xeon).", "r²SCAN+U single point with band energies, 2 runs (22 atoms, 162 k-points, spin-polarised): 12 s (bands at 37 k-points) and 28 s (bands at 101 k-points) on 16 vCPUs.", "Together these used 30 vCPU-minutes."]}}